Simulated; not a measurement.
{"formula": "Pd6Pt2Au3", "space_group": "P-1", "property": "magnetic ground state among collinear orders", "method": {"name": "r²SCAN", "program": "dft", "known_error": "On metals with no moment on V to Ni or in an f shell in our tests, it told rightly whether a magnet has a net moment or is an antiferromagnet in 4 of 7, gave moments to 7 of 18 that have no magnetic order, and made weak magnets' moments several times too large. Its competing phases and elements may have used any of our builds. Put on one zero, their energies agreed within 0.13 meV per atom in nine of ten, but about one magnetic run in fifty ended in another state."}, "notes": ["The moments are spins alone, and a site's is that within a sphere whose radius is about 0.4 of its atom's shortest bond.", "A label such as Pd1 counts that element's sites, in the structure's order.", "The values with spin–orbit coupling rest on a further run, with no atom moved and the spins started along c. All the others leave it out.", "The magnetic orders were compared without spin–orbit coupling, which is strong on Pt, and can change which is lowest."], "caution": "Some of these results are doubtful; see the notes after them.", "values": {"magnetic_order": "ferromagnetic", "kind_of_order_is_decided_in_this_method": true, "net_moment_μB_per_formula_unit": 2.24, "magnetisation_T": 0.15, "site_moments_μB": {"Pd1": 0.27, "Pd2": 0.21, "Pd3": 0.29, "Pt": 0.36, "Au2": 0.03}, "spin_polarisation_at_fermi_level_percent": -47, "with_spin_orbit": {"sizes_of_spin_moments_μB": {"Pd": 0.09, "Pt": 0.13}, "net_spin_moment_μB_per_formula_unit": 0.81}, "without_it_on_the_same_k_points": {"sizes_of_spin_moments_μB": {"Pd": 0.28, "Pt": 0.39}, "net_spin_moment_μB_per_formula_unit": 2.43}, "list_of_orders": [{"order": "parallel spins", "energy_meV_per_magnetic_atom": 0}, {"order": "spins opposed in 1/6 of the Pt–Pt pairs at 4.87 Å (0.2 μB on only 2/3 of the Pd and 0.2 μB on Pt)", "energy_meV_per_magnetic_atom": 5.0}, {"order": "no moments", "energy_meV_per_magnetic_atom": 5.9}]}, "structure": {"cell": {"a": 4.86, "b": 4.874, "c": 7.424, "alpha": 90.32, "beta": 96.28, "gamma": 99.4}, "sites": [["Pd", "2i", 0.0909, 0.1837, 0.3699], ["Pd", "2i", 0.2737, 0.5444, 0.0906], ["Pd", "2i", 0.3617, 0.7211, 0.4501], ["Pt", "2i", 0.1772, 0.3639, 0.7248], ["Au", "1a", 0, 0, 0], ["Au", "2i", 0.4528, 0.9067, 0.8114]], "relaxed_in": "r²SCAN", "starting_structure": "a calculated one from the Alexandria database"}, "ground_state": {"method": "r²SCAN", "program": "dft", "energy_above_hull_meV_per_atom": 46}, "notes_on_the_results": {"notes": ["By their coarse meshes of k-points, the list's energies can be several meV off.", "The polarisation is averaged over about 0.1 eV, and is negative since it favours the minority spin.", "DFT often gives a metal weak moments that the real one lacks, so this one's may not be real.", "This is the lowest state found from 41 collinear starts. The list's distances and energies, per Pd or Pt atom, are from rougher runs with fewer k-points, on the structure relaxed from parallel spins. With the two compared states relaxed and with the full k-points, the best other state lies 4.3 meV per Pd or Pt atom higher.", "Spin–orbit coupling takes the ground state's density of states at the Fermi level from 1.00 to 1.29 per eV per atom. So large a change may come from a sharp peak, and is then unreliable."]}}